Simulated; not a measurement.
{"formula": "Na3Ce2(CO3)4F", "space_group": "P6_3/mmc", "property": "refractive index and optical absorption", "method": {"name": "r²SCAN+U by independent particles, moved to HSE06's gap, without excitons, local fields, phonons or spin–orbit coupling", "program": "dft", "known_error": "We have no test on magnets, and in our tests on 54 other crystals with direct gaps over 1.2 eV, it missed the refractive index measured below the gap by 3% on average."}, "notes": ["Spin–orbit coupling, which is left out, splits a partly filled f shell, and may change the gap and this spectrum markedly.", "The onsets share the error of HSE06's gap. We have no test on such magnets, and in our tests on 44 magnetic insulators of 3d metals HSE06 missed the measured gap by 0.7 eV on average.", "The remaining notes are on the crystal's structure and ground state.", "In our tests on UO₂, CeO₂ and CeF₃, the gap in r²SCAN+U was about 1 to 3 eV too narrow (against the measured gaps in Chen and Kaltsoyannis, J. Phys. Chem. C 126, 11426, 2022; Lukens et al., Chemical Science, 2023; and Itoh et al., Journal of Luminescence, 2009).", "r²SCAN+U can choose the wrong magnetic order, or give one to a crystal that really has none."], "caution": "The crystal's structure or ground state is in some doubt; see the notes after the results.", "values": {"refractive_index_at_long_wavelengths": 1.63, "electronic_permittivity": 2.67, "refractive_index_at_589_nm": 1.65, "refractive_index_at_589_nm_by_polarisation": {"across c": 1.69, "along c": 1.54}, "birefringence_at_long_wavelengths": 0.143, "birefringence_at_589_nm": 0.149, "abbe_number": 75, "onset_of_direct_absorption_at_1_per_μm_eV": 6.7, "onset_above_band_gap_eV": 2.08, "onset_of_direct_absorption_at_10_per_μm_eV": 7.7, "direct_absorption_at_589_nm_per_μm": 0, "efficiency_of_an_ideal_solar_cell_0.5_μm_thick_by_direct_absorption_percent": 0.0}, "measured": ["Measured: refractive index 1.728 (single crystal, at 589 nm, in the basal plane).", "Measured: refractive index 1.542 (single crystal, at 589 nm, along c)."], "structure": {"cell": {"a": 5.076, "c": 22.643}, "sites": [["Na", "2b", 0, 0, 0.25], ["Na", "4f", "1/3", "2/3", 0.5237], ["Ce", "4f", "1/3", "2/3", 0.1449], ["C", "4e", 0, 0, 0.0626], ["C", "4f", "1/3", "2/3", 0.6765], ["O", "12k", 0.1463, 0.2926, 0.0617], ["O", "12k", 0.1876, 0.3752, 0.6752], ["F", "2c", "1/3", "2/3", 0.25]], "relaxed_in": "r²SCAN+U (U = 1 eV on Ce)", "starting_structure": "a calculated one from the Materials Project"}, "ground_state": {"method": "r²SCAN+U", "program": "dft", "energy_above_hull_meV_per_atom": 3, "magnetic_order": "ferromagnetic", "kind_of_order_is_decided_in_this_method": false}, "notes_on_the_results": {"notes": ["Every transition is moved up by 2.68 eV, which makes the least direct gap 4.62 eV, as in HSE06. That is also its band gap.", "The transition across r²SCAN+U's least direct gap, at Γ, is forbidden or nearly so: its Kane energy 2|p|²/m is under 0.01 eV. The first transition at that point whose mean Kane energy is 1 eV or more lies 2.76 eV higher.", "Direct absorption that is under 1 per μm, but can still matter in a thick piece, begins at the least direct gap of 4.62 eV.", "Some polarisation reaches 1 per μm at 4.79 eV, and each has done so by 6.44 eV. But they don't all reach it at once until 6.75 eV. By axis, it is first reached at 6.43 eV across c and 4.79 eV along c.", "Up to 12 eV, the mean ε₂, smoothed by 0.1 eV, has peaks of 0.56 at 7.9 eV, 1.1 at 8.8 eV and 4.9 at 10.3 eV.", "The shift exceeds the gap that it corrects, so the strength of the absorption near the edge is uncertain. Where that absorption is strong, the index is uncertain too, even at long wavelengths. In a magnet one shift for all transitions is crude, and those within an ion's own shell, which colour many such crystals, are missing. Local fields, which are strong in a molecule or a molecular ion, would lower the index most along its bonds, and can halve the birefringence, though they hardly changed a carbonate's. r²SCAN+U misplaces the f levels of Ce, so the transitions from or to them are unreliable.", "The remaining notes are on the crystal's structure and ground state.", "The magnetic order is undecided, since the lowest states are too close to rank with confidence."]}, "run_times": {"this_property": ["HSE06 single point with band energies (44 atoms, 16 k-points, bands at 4 k-points, spin-polarised): 4.6 min on 16 vCPUs (AMD EPYC).", "r²SCAN+U single point with independent-particle optics, 2 runs (44 atoms, 128 k-points, spin-polarised): 2.1 min (1 k-point for the optics, 107 empty bands) and 36 min (164 empty bands, k·p interpolation between the k-points) on 16 vCPUs.", "Together these used 11 vCPU-hours."]}}